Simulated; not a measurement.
{"formula": "C12H16Br2N2Na2O7S2", "space_group": "C2", "property": "Seebeck coefficient against doping and temperature", "of": {"carriers": "holes"}, "method": {"name": "Boltzmann equation at a constant relaxation time, on HSE06's bands with spin–orbit coupling, as our own script fitted them to its levels and r²SCAN's", "program": "The DFT code and BoltzTraP2 26.3.1", "known_error": "In our only tests with gaps over 1 eV in r²SCAN, on three oxides and TiCoSb, whose gaps reach 2.2 eV, it fell short of all 14 measured coefficients, typically by a third. Our checks add no k-points between the lines that a note describes, so a value can occasionally be off by several times what they show, above all where many bands cross near an edge, as in a supercell."}, "notes": ["Each mass is that of one parabolic band with as many holes and the same conductivity or Seebeck coefficient.", "While one sign of carrier conducts, the coefficient depends on how the relaxation time changes with energy, and not on its length. The second set of values has scattering in proportion to the density of states, which in doped crystals missed measurements by more, nearly always falling short, and sometimes had the wrong sign.", "The highest power factor is sought among the dopings of 10¹⁷ to 10²¹ per cm³ that give the coefficient the carriers' own sign, and leave the Fermi level within 0.5 eV of the gap.", "Doping only moves the Fermi level in the static crystal's bands, which is crude at 10²¹ per cm³. Phonon drag and polarons are left out, and whether the crystal can be so doped or so heated isn't calculated.", "The remaining notes are on the crystal's structure and ground state.", "The gap in r²SCAN+rVV10 is typically 20 to 30% too narrow, by our tests."], "caution": "Some of these results are doubtful; see the notes after them.", "values": {"net_doping_per_cm3": [1e+18, 1e+19, 1e+20, 1e+21], "seebeck_coefficient_microvolt_per_K": {"300 K": [779, 581, 382, 175], "600 K": [782, 584, 384, 177], "900 K": [783, 585, 386, 178]}, "seebeck_coefficient_with_scattering_by_density_of_states_microvolt_per_K": {"300 K": [782, 584, 385, 180], "600 K": [786, 587, 388, 181], "900 K": [791, 593, 394, 187]}, "seebeck_coefficient_by_axis_microvolt_per_K": {"best conducting": {"300 K": [780, 582, 383, 176], "600 K": [782, 584, 385, 177], "900 K": [783, 585, 386, 178]}, "second": {"300 K": [767, 569, 370, 164], "600 K": [777, 579, 380, 172], "900 K": [781, 583, 384, 177]}, "third": {"300 K": [781, 583, 384, 180], "600 K": [786, 588, 389, 182], "900 K": [787, 588, 389, 181]}}, "conductivity_over_relaxation_time_1e18_per_ohm_m_s": {"300 K": [0.00092, 0.0092, 0.091, 0.84], "600 K": [0.00054, 0.0053, 0.053, 0.48], "900 K": [0.00037, 0.0037, 0.037, 0.33]}, "conductivity_over_relaxation_time_by_axis_1e18_per_ohm_m_s": {"best conducting": {"300 K": [0.0024, 0.024, 0.24, 2.2], "600 K": [0.0014, 0.014, 0.14, 1.3], "900 K": [0.00099, 0.0099, 0.098, 0.89]}, "second": {"300 K": [0.00023, 0.0023, 0.023, 0.2], "600 K": [0.00012, 0.0012, 0.012, 0.11], "900 K": [8.5e-05, 0.00085, 0.0084, 0.075]}, "third": {"300 K": [9.1e-05, 0.00091, 0.009, 0.082], "600 K": [5.5e-05, 0.00054, 0.0054, 0.049], "900 K": [3.9e-05, 0.00039, 0.0038, 0.035]}}, "fermi_level_below_the_valence_band_top_eV": {"300 K": [-0.2, -0.14, -0.08, -0.02], "600 K": [-0.43, -0.31, -0.19, -0.06], "900 K": [-0.66, -0.48, -0.3, -0.12]}, "conductivity_mass_in_electron_masses": {"300 K": [31, 31, 31, 34], "600 K": [53, 53, 53, 59], "900 K": [76, 76, 77, 85]}, "seebeck_mass_in_electron_masses": {"300 K": [9.2, 9.1, 9.0, 7.7], "600 K": [4.7, 4.7, 4.6, 3.9], "900 K": [3.1, 3.1, 3.1, 2.6]}, "highest_power_factor_over_relaxation_time_1e10_W_per_m_K2_s": {"300 K": 2.6, "600 K": 1.5, "900 K": 1.1}, "doping_at_that_power_factor_per_cm3": {"300 K": 8e+20, "600 K": 8e+20, "900 K": 7e+20}, "seebeck_coefficient_at_that_power_factor_microvolt_per_K": {"300 K": 201, "600 K": 202, "900 K": 207}, "gap_of_these_bands_eV": 4.54}, "structure": {"cell": {"a": 10.14, "b": 6.647, "c": 14.573, "beta": 106.31}, "sites": [["Na", "4c", 0.1326, 0.0007, 0.9574], ["C", "4c", 0.0638, 0.1669, 0.3117], ["C", "4c", 0.0651, 0.073, 0.3969], ["C", "4c", 0.1849, 0.1796, 0.2848], ["C", "4c", 0.1932, 0.5042, 0.5734], ["C", "4c", 0.1926, 0.6, 0.6583], ["C", "4c", 0.1867, -0.0088, 0.4545], ["O", "2a", 0, 0.7383, 0], ["O", "4c", 0.0951, 0.1418, 0.1002], ["O", "4c", 0.1907, 0.334, 0.9203], ["O", "4c", 0.1851, 0.8179, 0.8322], ["N", "4c", 0.0789, 0.4768, 0.1583], ["H", "4c", 0.0337, 0.6457, 0.054], ["H", "4c", 0.0311, 0.227, 0.7344], ["H", "4c", -0.0299, 0.0618, 0.4167], ["H", "4c", 0.0998, 0.4382, 0.5284], ["H", "4c", 0.0994, 0.6127, 0.6806], ["H", "4c", 0.103, 0.4017, 0.8897], ["H", "4c", 0.1889, 0.9157, 0.5208], ["H", "4c", 0.2431, 0.3435, 0.8743], ["S", "4c", 0.1746, 0.2839, 0.1709], ["Br", "4c", 0.1598, 0.6704, 0.2537]], "relaxed_in": "r²SCAN+rVV10", "starting_structure": "a measured one from the Crystallography Open Database"}, "ground_state": {"method": "r²SCAN+rVV10", "program": "dft", "energy_above_hull_meV_per_atom": 292, "magnetic_order": "none"}, "notes_on_the_results": {"notes": ["The holes are so heavy that they may hop rather than move in bands, which the calculation assumes.", "The bands are r²SCAN's, corrected by a fit to HSE06's own levels at 37 k-points. Near the edges the fit misses a point that is left out of it by about 16 meV, on average.", "The bands have a gap of 4.54 eV, against a gap of 3.52 eV in r²SCAN with spin–orbit coupling.", "The sums count the calculated bands' states within 1.2 eV of the band edges, with BoltzTraP2's limit on the Fermi function's argument (fd._FD_XMAX) set to 60. For the second set, our script finds the mean squared velocity at each energy in bins of 0.005 meV, on up to eight randomly shifted k-meshes.", "BoltzTraP2 interpolated the bands from 447 k-points that symmetry leaves distinct, and misses further points near the edges by about 2 meV. The crystal's lattice planes lie up to 14.0 Å apart, so each k-point near a band edge was put on a line of 16 across the zone, at right angles to those planes. As a check, the sums were repeated with lines of half as many, and with a Fourier series that is smoother from one line to the next, each time with other random shifts. That changes the given tables of Seebeck coefficients and conductivities by 4% or less, with a coefficient's size taken as at least 86 μV/K and at most 500.", "The values without an axis are for grains of all orientations side by side. In so low a symmetry the axes are the conductivity's principal ones, which are found anew at each doping and temperature. It can conduct under 5% as well along the third as it does at best, so the coefficient there is of little use.", "The remaining notes are on the crystal's structure and ground state.", "Its volume ends 8% smaller than in the measured structure from which it began. The calculation leaves out thermal and zero-point expansion."]}, "run_times": {"this_property": ["r²SCAN single point (43 atoms, 24 k-points): 23 s on 4 vCPUs (AMD EPYC).", "r²SCAN single point (43 atoms, 100 k-points): 25 s on 16 vCPUs (AMD EPYC).", "r²SCAN single point with band energies, 2 runs (43 atoms, 24 k-points): 24 s (bands at 36 k-points) and 25 s (bands at 44 k-points) on 16 vCPUs (AMD EPYC).", "r²SCAN+SOC single point with band energies, 4 runs (43 atoms, 24 k-points): from 30 s (bands at 4 k-points) to 90 s (bands at 48 k-points) on 16 vCPUs (Intel Xeon), summing to 3.8 min.", "Gaussian-process model of a hybrid's correction to the bands, 4 runs: 1 to 2 s each on 4 vCPUs (AMD EPYC), summing to 7 s.", "HSE06+SOC single point with band energies, 4 runs (43 atoms, 9 k-points, light settings): from 68 s (bands at 3 k-points) to 4.3 min (bands at 12 k-points) on 32 vCPUs, summing to 9.6 min.", "r²SCAN+SOC single point with band energies, 5 runs (43 atoms, 24 k-points): from 3.6 min (bands at 84 k-points) to 5.7 min (bands at 85 k-points) on 16 vCPUs (Intel Xeon), summing to 22 min.", "BoltzTraP2, band interpolation and Boltzmann transport, 3 runs (43 atoms, 28 bands): from 30 s (227 irreducible k-points) to 50 s (447 irreducible k-points) on 4 vCPUs, summing to 2.1 min.", "Together these used 13 vCPU-hours."]}}